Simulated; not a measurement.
{"material": "amorphous Ta₂O₅", "defect": "Ni in place of Ta", "method": "These results are calculated by density functional theory, in the hybrid HSE06 unless a key names another functional. The film is modelled by 6 periodic cells, with no surface, which were chosen from 8 for a low energy and a wide gap. First the learned potential PET-MAD-S 1.6 quenched them from the melt at about 70 K/ps, with springs to keep hot anions from pairing. r²SCAN then aged each by keeping whichever of over 100 local disturbances lowered it, and r²SCAN+rVV10 relaxed it to zero stress. Plain r²SCAN then relaxed its atoms once more. Each site is a random Ta atom of a cell. The film only relaxes about the defect, and isn't melted or annealed with it, so an impurity that was there during growth may be bonded otherwise. Our plane-wave PAW DFT code relaxed each charge at fixed volume and spin, first in r²SCAN (500 eV) from distorted starts and from the neighbouring charges' structures, and then in HSE06 (450 eV) from the best of those, and at some sites also from the bond that two holes make in the cell with nothing added, at Γ. Spin–orbit coupling and zero-point motion are left out. Charged cells have Kumagai and Oba's correction, and vertical levels that of Gake et al., both in our own code, with the film's dielectric constants from perturbation theory in r²SCAN, at Γ in one to three of its cells. A carrier that is trapped away from the defect gets a point charge of its own, even in a neutral cell. Where such a neutral has one pair and no spin, the defect's point charge is shifted by the dipole of the ions' moves. With a distant carrier the correction is rough, and can be off by more than the error stated below.", "known_error": "In our tests, mostly on vacancies, H and main-group guests in oxides and nitrides, a site's thermodynamic level in HSE06 moved by 0.05 eV in VASP at the same structures (root mean square), by 0.2 in a cell four times as large, and by 0.2 with 60% more starts, which moved a mean of six sites by 0.1. Most hardly moved, and a few by 1 eV or more. Those starts moved HSE06's vertical levels by 0.4 eV, and formation energies in both HSE06 and r²SCAN by 0.2, apart from two sites in Si₃N₄. Where we compared them, HSE06's gaps of such cells lay from about 1.5 eV under measured ones (SiO₂ and AlN) to about 1 over (Nb₂O₅), so whether a level near an edge is in a real film's gap isn't settled.", "check_against_measurements": "In HSE06, eleven vertical levels in amorphous oxides were 0.9 eV from measured absorption, photoemission and detrapping energies (root mean square), which misses our bar of 0.6, though an absorption also has the attraction that these leave out. The error in a change was 1.2 eV, against 2.1 for predicting none. HSE06's thermodynamic levels in two silicate glasses failed against redox potentials in melts: under 80% of pairs were in order, and changes were worse than predicting none. A melt compensates each charge and these cells don't, and the errors follow the defect's charge, by about 1 eV for each unit.", "definitions": "A level is the Fermi level at which two relaxed charges are equal in energy, whatever barrier lies between them. A vertical level keeps the atoms of its first charge, and has no attraction between electron and hole. Each method's edges are its own highest filled and lowest empty levels of the same cell with nothing added. They can be tail states, and they and the film's own traps can lie on the miscoordinated atoms that a fast quench leaves. U is the level at which a charge gains an electron less that at which it loses one. It is given only at sites where every carrier is on or beside the defect, and the spin on the Ni changes in both steps with no bond between anions made or broken, so its mean needn't be the difference of the mean levels. A carrier counts as spread if under about half of it lies in a sphere of 15 atoms' volume. So small a cell can't hold a shallow, hydrogen-like state. A state with no unpaired electron is spin-restricted. Some vertical levels' final states were also tried with two unpaired electrons, of parallel or opposed spins, and the lowest that is on or beside the defect counts. Each method has its own state of each charge, which is the lowest that it found before any correction, except that one with a spread carrier has to be 0.7 eV lower to count, and one with a carrier trapped elsewhere 0.5 eV. Charges that weren't tried can be lower, as the film itself can trap further carriers. A bond is any contact within 0.45 Å of the covalent radii's sum that no third atom bridges at over 80°. But two cations, or two anions, that have two N or O neighbours in common count as bonded only if they share a filled orbital near the gap. Formation energies have the Fermi level at the method's own valence edge, and exchange atoms with fcc Ni and bcc Ta. They leave out what the glass itself gained, where undoing the defect shows a gain. If the Ni held all the change, its formal valence would be the charge plus 5. An atom's spin or share is that in its Voronoi cell. Where a state lists contacts between the film's cations, two that have an N or O neighbour in common appear only if they share a filled orbital near the gap. A real bond can be missing from that list.", "charges_tried": ["0", "−1", "−2", "−3", "−4"], "site": "5 of 6", "place_angstrom": [4.51, 6.12, 1.58], "bonds_of_the_Ta_that_was_there_in_r2scan": "O at 1.84, O at 1.89, O at 1.93, O at 2.00, O at 2.12, O at 2.23 Å", "the_host_cells_atoms_by_number_of_bonds_in_r2scan": {"O": {"2": 46, "3": 28, "4": 1}, "Ta": {"5": 4, "6": 22, "7": 4}}, "structure_before_relaxing_made_from_the_r2scan_host": {"lattice_angstrom": [[11.188, -0.169, 0.145], [-0.169, 11.082, -0.002], [0.145, -0.003, 11.201]], "positions_angstrom": {"O1": [6.1, 0.51, 3.44], "O2": [3.11, 2.19, 7.35], "O3": [4.38, 4.87, 0.02], "O4": [6.13, 5.09, 5.58], "O5": [0.82, 10.47, 2.0], "O6": [4.6, 9.61, 4.82], "O7": [9.09, 10.78, 1.97], "O8": [0.57, 0.98, 8.39], "O9": [0.73, 4.13, 7.54], "O10": [9.71, 7.68, 3.4], "O11": [3.5, 2.63, 1.59], "O12": [9.59, 8.35, 9.29], "O13": [4.01, 9.97, 1.25], "O14": [8.76, 10.92, 9.41], "O15": [4.6, 9.09, 10.07], "O16": [3.33, 5.51, 2.93], "O17": [3.1, 0.1, 9.02], "O18": [5.71, 1.5, 1.23], "O19": [4.59, 2.23, 10.13], "O20": [6.05, 4.83, 8.09], "O21": [6.39, 0.8, 9.21], "O22": [9.71, 0.14, 6.88], "O23": [9.81, 6.3, 5.38], "O24": [10.11, 3.0, 6.06], "O25": [3.86, 6.84, 5.2], "O26": [0.37, 4.98, 4.87], "O27": [10.15, 3.55, 3.37], "O28": [6.95, 10.17, 12.5], "O29": [2.79, 3.98, 9.33], "O30": [-0.03, 6.55, 7.56], "O31": [8.14, 2.35, 8.05], "O32": [9.14, 8.61, 0.85], "O33": [0.93, 9.66, 8.52], "O34": [7.57, 3.11, 5.21], "O35": [7.09, 9.66, 7.77], "O36": [0.01, 6.6, 10.35], "O37": [0.49, 1.55, 3.14], "O38": [0.89, 6.17, 2.88], "O39": [8.79, 1.08, 3.94], "O40": [1.52, 7.44, 5.15], "O41": [5.89, 5.18, 2.36], "O42": [2.36, 9.25, 3.44], "O43": [8.45, 7.59, 7.0], "O44": [1.82, 1.86, 10.88], "O45": [2.09, 7.64, 9.39], "O46": [1.74, 10.23, 5.74], "O47": [2.69, 7.3, 1.06], "O48": [7.92, 6.28, 9.79], "O49": [4.79, 10.83, 7.16], "O50": [7.19, 0.45, 6.14], "O51": [6.9, 3.79, 10.48], "O52": [0.43, 8.21, 1.3], "O53": [1.65, 4.66, 0.56], "O54": [2.71, 4.32, 5.5], "O55": [5.72, 6.98, 11.16], "O56": [10.16, 5.57, 1.59], "O57": [7.99, 1.14, 0.3], "O58": [3.09, 0.8, 3.71], "O59": [7.5, 2.82, 2.52], "O60": [0.53, 1.07, 5.44], "O61": [8.24, 5.35, 3.58], "O62": [7.25, 9.03, 10.39], "O63": [5.06, 3.07, 3.88], "O64": [3.33, 8.65, 7.23], "O65": [7.87, 9.23, 5.02], "O66": [10.68, -0.37, -0.19], "O67": [5.18, 7.85, 2.11], "O68": [5.91, 7.12, 8.54], "O69": [3.61, 5.64, 7.52], "O70": [5.64, 2.48, 7.24], "O71": [10.62, 9.77, 4.23], "O72": [2.04, 9.85, 10.88], "O73": [10.64, 8.9, 6.71], "O74": [8.71, 4.79, 7.34], "O75": [5.92, 7.94, 6.22], "Ta76": [8.67, 10.23, 11.2], "Ta77": [4.54, 1.67, 2.87], "Ta78": [6.48, 2.0, 10.72], "Ta79": [6.83, 4.14, 3.71], "Ta80": [2.9, 3.38, -0.1], "Ta81": [3.0, 8.69, 5.35], "Ta82": [2.57, 3.99, 7.44], "Ta83": [1.21, 0.3, 10.06], "Ta84": [7.77, 7.99, 8.67], "Ta85": [10.18, 5.46, 3.55], "Ta86": [0.65, 6.26, 0.85], "Ta87": [8.11, 0.46, 7.83], "Ta88": [3.06, 9.19, 9.05], "Ta89": [5.53, 8.94, 0.55], "Ta90": [11.35, 10.69, 7.07], "Ta91": [5.21, 6.3, 6.72], "Ta92": [6.24, 5.57, 9.9], "Ta93": [7.18, 3.6, 6.96], "Ta94": [10.26, 9.18, 2.29], "Ta95": [4.57, 1.22, 8.19], "Ta96": [10.3, 2.02, 4.45], "Ta97": [7.61, 0.88, 2.38], "Ta98": [10.47, 4.8, 6.7], "Ta99": [0.14, 7.77, 8.89], "Ta100": [9.44, 8.26, 5.37], "Ta101": [1.36, 0.01, 3.9], "Ta102": [2.2, 5.79, 4.43], "Ta103": [6.16, 9.85, 5.91], "Ta104": [2.3, 9.15, 1.49], "Ni105": [4.51, 6.12, 1.58]}}, "gap_in_hse06_ev": 4.89, "gap_in_r2scan_ev": 3.77, "levels": [{"charges": "0/−1", "above_valence_edge_in_hse06_ev": null, "below_conduction_edge_in_hse06_ev": null, "notes_on_hse06": ["Here there is no value, as at charge −1 two holes may do better in the bond that they make in the cell with nothing added, which the search didn't settle."]}, {"charges": "−1/−2", "above_valence_edge_in_hse06_ev": null, "below_conduction_edge_in_hse06_ev": null, "notes_on_hse06": ["Here there is no value, as at charge −1 two holes may do better in the bond that they make in the cell with nothing added, which the search didn't settle."]}, {"charges": "−2/−3", "above_valence_edge_in_hse06_ev": 1.94, "below_conduction_edge_in_hse06_ev": 2.95, "above_valence_edge_in_r2scan_ev": 1.69}, {"charges": "−3/−4", "above_valence_edge_in_hse06_ev": 5.27, "below_conduction_edge_in_hse06_ev": -0.38, "above_valence_edge_in_r2scan_ev": 4.23, "notes_on_hse06": ["Here it lies above the conduction edge, so charge −4 is at best metastable."]}, {"charges": "0/−2", "above_valence_edge_in_hse06_ev": 1.78, "below_conduction_edge_in_hse06_ev": 3.11, "above_valence_edge_in_r2scan_ev": 0.96}], "vertical_levels": [{"from_charge": "0", "to_charge": "−1", "above_valence_edge_in_hse06_ev": 3.07, "below_conduction_edge_in_hse06_ev": 1.82}, {"from_charge": "−2", "to_charge": "−1", "above_valence_edge_in_hse06_ev": 0.36, "below_conduction_edge_in_hse06_ev": 4.53}, {"from_charge": "−2", "to_charge": "−3", "above_valence_edge_in_hse06_ev": 3.17, "below_conduction_edge_in_hse06_ev": 1.72}, {"from_charge": "−3", "to_charge": "−2", "above_valence_edge_in_hse06_ev": 0.81, "below_conduction_edge_in_hse06_ev": 4.07}, {"from_charge": "−4", "to_charge": "−3", "above_valence_edge_in_hse06_ev": 3.89, "below_conduction_edge_in_hse06_ev": 1.0}], "u_by_charge_in_hse06_ev": {"−3": 3.33}, "states_in_hse06": [{"charge": "0", "unpaired_electrons": 1, "carriers": "on or beside the defect", "lowest_of_the_charges_tried_at_fermi_levels": "unknown, as one charge has no reliable energy", "formation_energy_in_r2scan_ev": 10.24, "bonds_of_the_added_Ni": "O at 1.81, O at 1.87, O at 1.88, O at 1.96, O at 2.10, O at 2.12 Å", "new_bonds_between_anions": ["O16–O41 at 1.42 Å"], "atoms_with_most_spin": [{"atom": "Ni105", "spin": 0.94}], "other_minima": [{"uncorrected_energy_over_this_in_hse06_ev": 0.95, "unpaired_electrons": 3}, {"uncorrected_energy_over_this_in_hse06_ev": 0.99, "unpaired_electrons": 1}, {"uncorrected_energy_over_this_in_hse06_ev": 1.12, "unpaired_electrons": 1}, {"uncorrected_energy_over_this_in_hse06_ev": 1.12, "unpaired_electrons": 5}], "unpaired_electrons_tried_in_either_method": [1, 3, 5], "starts": {"HSE06": 10, "r²SCAN": 19}, "largest_force_ev_per_angstrom": 0.029, "relaxed_positions_of_atoms_that_moved_over_0.15_angstrom": {"O13": [3.98, 10.28, 1.14], "O16": [3.91, 5.44, 2.86], "O23": [9.53, 6.25, 5.41], "O26": [0.28, 5.22, 4.8], "O29": [2.9, 3.89, 9.22], "O36": [0.06, 6.72, 10.44], "O38": [1.5, 5.83, 2.7], "O41": [5.32, 5.49, 2.98], "O45": [2.08, 7.57, 9.21], "O47": [2.58, 7.25, 0.69], "O52": [0.57, 8.15, 1.6], "O53": [1.61, 4.59, 0.34], "O55": [5.77, 7.06, 11.37], "O56": [10.32, 5.73, 1.74], "O59": [7.34, 2.87, 2.59], "O61": [8.03, 5.36, 3.42], "O67": [4.42, 8.1, 1.94], "O68": [5.83, 7.1, 8.67], "Ta79": [6.63, 4.11, 3.83], "Ta85": [9.91, 5.49, 3.54], "Ta86": [0.85, 6.25, 0.85], "Ta89": [5.41, 9.08, 0.53], "Ta104": [2.47, 9.06, 1.49], "Ni105": [4.4, 6.35, 1.29]}}, {"charge": "−1", "unpaired_electrons": 2, "carriers": "on or beside the defect", "lowest_of_the_charges_tried_at_fermi_levels": "unknown, as one charge has no reliable energy", "bonds_of_the_added_Ni": "O at 1.84, O at 1.86, O at 1.87, O at 2.03, O at 2.04, O at 2.17 Å", "atoms_with_most_spin": [{"atom": "Ni105", "spin": 0.98}, {"atom": "O41", "spin": 0.93, "from_the_added_atom_angstrom": 2.0, "bonds": "Ta at 2.02, Ni at 2.03 Å"}], "other_minima": [{"uncorrected_energy_over_this_in_hse06_ev": 0.1, "unpaired_electrons": 4}, {"uncorrected_energy_over_this_in_hse06_ev": 0.22, "unpaired_electrons": 0}], "unpaired_electrons_tried_in_either_method": [0, 2, 4], "starts": {"HSE06": 3, "r²SCAN": 23}, "largest_force_ev_per_angstrom": 0.036, "relaxed_positions_of_atoms_that_moved_over_0.15_angstrom": {"O13": [3.96, 10.24, 1.1], "O16": [3.39, 5.62, 2.84], "O40": [1.59, 7.45, 4.97], "O41": [5.78, 5.42, 2.56], "O45": [2.04, 7.58, 9.25], "O47": [2.5, 7.23, 0.79], "O48": [7.83, 6.33, 9.93], "O52": [0.48, 8.22, 1.44], "O55": [5.72, 7.02, 11.41], "O67": [4.42, 8.09, 1.98], "O68": [5.82, 7.09, 8.67], "Ta89": [5.39, 9.04, 0.53], "Ta92": [6.15, 5.59, 10.01], "Ta102": [2.32, 5.78, 4.32], "Ta104": [2.43, 9.05, 1.48], "Ni105": [4.38, 6.32, 1.42]}}, {"charge": "−2", "unpaired_electrons": 1, "carriers": "on or beside the defect", "lowest_of_the_charges_tried_at_fermi_levels": "unknown, as one charge has no reliable energy", "formation_energy_in_r2scan_ev": 12.15, "correction_included_in_hse06_ev": 0.47, "bonds_of_the_added_Ni": "O at 1.80, O at 1.86, O at 1.87, O at 1.93, O at 2.17 Å", "atoms_with_most_spin": [{"atom": "Ni105", "spin": 0.92}], "other_minima": [{"uncorrected_energy_over_this_in_hse06_ev": 0.11, "unpaired_electrons": 3}], "unpaired_electrons_tried_in_either_method": [1, 3], "starts": {"HSE06": 5, "r²SCAN": 14}, "largest_force_ev_per_angstrom": 0.023, "relaxed_positions_of_atoms_that_moved_over_0.15_angstrom": {"O2": [3.11, 2.09, 7.23], "O3": [4.38, 4.79, -0.24], "O13": [3.97, 10.26, 1.07], "O16": [3.42, 5.65, 2.92], "O29": [2.66, 3.77, 9.24], "O41": [5.83, 5.36, 2.4], "O45": [2.07, 7.55, 9.27], "O47": [2.6, 7.2, 0.88], "O52": [0.53, 8.23, 1.42], "O55": [5.72, 6.97, 11.46], "O67": [4.46, 8.18, 2.02], "O68": [5.81, 7.09, 8.68], "Ta79": [6.71, 4.28, 3.61], "Ta104": [2.5, 9.05, 1.52], "Ni105": [4.45, 6.3, 1.59]}}, {"charge": "−3", "unpaired_electrons": 2, "carriers": "on or beside the defect", "lowest_of_the_charges_tried_at_fermi_levels": "unknown, as one charge has no reliable energy", "formation_energy_in_r2scan_ev": 13.84, "correction_included_in_hse06_ev": 0.94, "bonds_of_the_added_Ni": "O at 1.92, O at 1.94, O at 2.02, O at 2.06, O at 2.25 Å", "atoms_with_most_spin": [{"atom": "Ni105", "spin": 1.74}], "other_minima": [{"uncorrected_energy_over_this_in_hse06_ev": 0.06, "unpaired_electrons": 2}], "unpaired_electrons_tried_in_either_method": [0, 2], "starts": {"HSE06": 2, "r²SCAN": 15}, "largest_force_ev_per_angstrom": 0.047, "relaxed_positions_of_atoms_that_moved_over_0.15_angstrom": {"O3": [4.39, 4.72, -0.31], "O29": [2.58, 3.79, 9.28], "O67": [5.4, 8.0, 2.15], "Ta79": [6.73, 4.24, 3.61], "Ni105": [4.51, 6.27, 1.61]}}, {"charge": "−4", "unpaired_electrons": 1, "carriers": "on or beside the defect", "lowest_of_the_charges_tried_at_fermi_levels": "unknown, as one charge has no reliable energy", "formation_energy_in_r2scan_ev": 18.07, "correction_included_in_hse06_ev": 1.52, "bonds_of_the_added_Ni": "O at 1.93, O at 1.97, O at 1.98, O at 2.17 Å", "atoms_with_most_spin": [{"atom": "Ni105", "spin": 1.01}], "other_minima": [{"uncorrected_energy_over_this_in_hse06_ev": -0.14, "unpaired_electrons": 3, "carriers": "some trapped elsewhere in the film"}, {"uncorrected_energy_over_this_in_hse06_ev": -0.14, "unpaired_electrons": 1, "carriers": "some trapped elsewhere in the film"}], "unpaired_electrons_tried_in_either_method": [1, 3], "starts": {"HSE06": 3, "r²SCAN": 13}, "largest_force_ev_per_angstrom": 0.009, "relaxed_positions_of_atoms_that_moved_over_0.15_angstrom": {"O3": [4.36, 4.75, -0.49], "O16": [3.17, 5.24, 2.97], "O25": [3.82, 6.77, 5.33], "O28": [6.96, 10.34, 12.33], "O29": [2.45, 3.74, 9.31], "O41": [5.78, 5.37, 2.63], "O57": [8.05, 1.27, 0.26], "O67": [5.61, 8.1, 2.2], "O69": [3.61, 5.48, 7.62], "Ta79": [6.69, 4.28, 3.67], "Ta80": [2.98, 3.51, -0.16], "Ni105": [4.3, 6.64, 2.27]}}]}